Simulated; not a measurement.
{"formula": "HfTiO4", "space_group": "I4_1/a", "property": "phonon spectrum", "method": {"name": "harmonic phonons by finite displacements in r²SCAN", "program": "Our DFT code for the forces and phonopy 4.13 for the interpolation, with our own scripts for the force constants and sums", "known_error": "In our tests of r²SCAN, 11 of 136 crystals with a measured structure had an imaginary mode, and in 7 crystals whose lowest mode was at 20i to 73i cm⁻¹, VASP's lay within 9 cm⁻¹ of it."}, "notes": ["The force constants are from frozen waves at 10 distinct wavevectors, on a superlattice that is at least 13 Å across.", "The LO–TO splitting is from Born charges and ε∞ found by perturbation theory in our DFT code with r²SCAN.", "The optical frequencies at Γ are without the shift of the longitudinal modes.", "The zone's boundary is listed only where a wave doubles the cell.", "A negative frequency is an imaginary one.", "Wavevectors q are in the reciprocal axes of the conventional cell.", "The values leave out spin–orbit coupling.", "The remaining notes are on the crystal's structure and ground state.", "In a wide-gap oxide of Ti, V, Nb, Ta, Mo or W, the gap in r²SCAN is typically 0 to 15% below the measured edge of absorption, by our tests."], "caution": "Some of these results are doubtful; see the notes after them.", "values": {"has_imaginary_modes": true, "most_imaginary_frequency_cm-1": -34, "most_imaginary_at": "q = (1/2, 0, 1/2)", "highest_frequency_cm-1": 844, "optical_frequencies_at_gamma_cm-1": [129, 129, 134, 135, 139, 139, 219, 239, 241, 242, 242, 245, 245, 303, 339, 379, 408, 408, 412, 412, 476, 476, 492, 530, 588, 588, 626, 637, 712, 712, 715, 742, 786], "highest_longitudinal_frequency_at_gamma_cm-1": 837, "frequencies_at_zone_boundary_cm-1": {"q = (1/2, 0, 1/2)": [-34, 97, 109, 128, 152, 165, 177, 181, 196, 202, 216, 235, 248, 258, 268, 284, 310, 357, 364, 387, 401, 411, 464, 467, 495, 513, 519, 552, 597, 616, 643, 689, 739, 763, 788, 840], "q = (0, 0, 1)": [36, 36, 84, 84, 126, 126, 131, 131, 172, 172, 192, 192, 254, 254, 301, 301, 327, 327, 359, 359, 442, 442, 476, 476, 489, 489, 570, 570, 602, 602, 712, 712, 738, 738, 773, 773], "q = (1/2, 1/2, 0)": [98, 98, 110, 110, 131, 131, 183, 183, 223, 223, 246, 246, 278, 278, 279, 279, 350, 350, 381, 381, 413, 413, 445, 445, 502, 502, 540, 540, 616, 616, 629, 629, 768, 768, 788, 788]}, "dispersion_cm-1": {"(ζ, 0, 0)": {"ζ = 0": [0, 0, 0, 129, 129, 134, 135, 139, 187, 219, 239, 241, 242, 242, 245, 282, 303, 339, 379, 408, 408, 412, 459, 476, 476, 492, 530, 588, 626, 637, 712, 712, 715, 742, 786, 837], "ζ = 1/3*": [-41, 51, 127, 132, 139, 154, 168, 175, 196, 207, 226, 235, 241, 260, 261, 281, 302, 342, 363, 385, 403, 436, 467, 473, 479, 499, 517, 580, 590, 629, 659, 700, 736, 765, 780, 844], "ζ = 1/2": [-33, 78, 114, 129, 138, 169, 181, 181, 190, 191, 231, 242, 250, 259, 272, 277, 299, 350, 371, 387, 394, 454, 455, 479, 480, 505, 510, 557, 595, 618, 643, 683, 748, 759, 791, 840], "ζ = 1": [36, 36, 84, 84, 126, 126, 131, 131, 172, 172, 192, 192, 254, 254, 301, 301, 327, 327, 359, 359, 442, 442, 476, 476, 489, 489, 570, 570, 602, 602, 712, 712, 738, 738, 773, 773]}, "(ζ, ζ, 0)": {"ζ = 0": [0, 0, 0, 129, 129, 134, 135, 139, 187, 219, 239, 241, 242, 242, 245, 282, 303, 339, 379, 408, 408, 412, 459, 476, 476, 492, 530, 588, 626, 637, 712, 712, 715, 742, 786, 837], "ζ = 1/4": [58, 75, 103, 120, 139, 153, 174, 179, 197, 210, 230, 231, 258, 262, 287, 295, 297, 344, 352, 392, 396, 425, 455, 477, 481, 504, 516, 583, 603, 626, 660, 683, 729, 770, 780, 833], "ζ = 1/2": [98, 98, 110, 110, 131, 131, 183, 183, 223, 223, 246, 246, 278, 278, 279, 279, 350, 350, 381, 381, 413, 413, 445, 445, 502, 502, 540, 540, 616, 616, 629, 629, 768, 768, 788, 788]}, "(0, 0, ζ)": {"ζ = 0": [0, 0, 0, 129, 129, 135, 135, 139, 139, 219, 241, 242, 242, 245, 245, 303, 310, 339, 379, 408, 408, 412, 412, 476, 476, 530, 580, 588, 588, 637, 712, 712, 715, 742, 752, 786], "ζ = 1/2": [32, 32, 100, 105, 105, 126, 133, 142, 142, 206, 210, 210, 255, 255, 261, 312, 315, 358, 372, 372, 390, 438, 438, 481, 481, 520, 573, 595, 595, 607, 712, 712, 725, 748, 754, 783], "ζ = 1": [36, 36, 84, 84, 126, 126, 131, 131, 172, 172, 192, 192, 254, 254, 301, 301, 327, 327, 359, 359, 442, 442, 476, 476, 489, 489, 570, 570, 602, 602, 712, 712, 738, 738, 773, 773]}}, "density_of_states": {"bin_width_cm-1": 50, "percent_of_modes": [1, 4, 10, 9, 10, 9, 4, 8, 6, 6, 6, 4, 6, 3, 2, 7, 2], "percent_imaginary": 0.5}, "mean_frequency_cm-1": null, "zero_point_energy_meV_per_atom": null, "vibrational_entropy_J_per_K_mol_atoms": null, "isochoric_heat_capacity_J_per_K_mol_atoms": null}, "structure": {"origin_choice": 2, "cell": {"a": 4.944, "c": 10.421}, "sites": [["Hf", "4a", 0, 0.25, 0.125], ["Ti", "4b", 0, 0.25, 0.625], ["O", "16f", 0.1862, 0.0172, 0.2885]], "relaxed_in": "r²SCAN", "starting_structure": "a calculated one from the Alexandria database"}, "ground_state": {"method": "r²SCAN", "program": "our DFT code", "energy_above_hull_meV_per_atom": 19, "magnetic_order": "none"}, "notes_on_the_results": {"notes": ["There are imaginary modes at 2 of the 10 wavevectors that were calculated. The lowest calculated mode is 34i cm⁻¹ at q = (1/2, 0, 1/2). It has 42% of its kinetic energy on Hf, 36% on O and 23% on Ti, and moves the atoms mostly perpendicular to c. O moves furthest. So the crystal would distort at 0 K, unless zero-point motion prevents it. Heat can make such a structure stable, which harmonic phonons can't show. The interpolation between the waves goes down to 48i cm⁻¹, which may be its own error.", "The sums over the modes don't count as values, since they need every mode to be real. With every imaginary mode, which is 0.5% of all, taken as a real one of the same size, the sums over the zone give a mean frequency of 384 cm⁻¹, a zero-point energy of 71.5 meV per atom, and at 298 K an entropy of 18.5 and a heat capacity of 18.4 J/(K·mol of atoms).", "The dispersion's lines are in the reciprocal axes of the conventional cell, and run from Γ up to the wave that doubles the primitive cell. A point with * is interpolated, which is least sure for the lowest branches, and can make a real mode imaginary. At ζ = 0 the longitudinal modes have their shift for that direction. A mode with * that lies below the lowest calculated one may be the interpolation's own error. Here the interpolation may well make the lowest modes too soft."]}, "run_times": {"this_property": ["Our DFT code, r²SCAN single point, 11 runs (12 atoms, 128 k-points): 9 to 25 s each on 4 vCPUs (AMD EPYC), summing to 3.8 min.", "Our DFT code, r²SCAN single point, 87 runs: from 15 s (24 atoms, 64 k-points) to 75 s (48 atoms, 32 k-points) on 16 vCPUs (AMD EPYC), summing to 58 min.", "Our DFT code, r²SCAN DFPT permittivity and Born charges with their ground state (12 atoms, 75 k-points, further k-points of its own for the field's response): 7 s on 16 vCPUs (AMD EPYC).", "phonopy, phonon spectrum and thermal properties from given force constants (12 atoms): 9 s on 4 vCPUs (AMD EPYC).", "phonopy, phonon density of states from given force constants (12 atoms): 5 s on 4 vCPUs (AMD EPYC).", "phonopy, phonon dispersion from given force constants (12 atoms): 2 s on 4 vCPUs (AMD EPYC).", "Together these used 16 vCPU-hours."]}}